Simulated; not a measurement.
{"formula": "Fe2AlSi", "space_group": "Pm-3m", "property": "surface energy and work function", "of": {"face": "(1 1 1)", "terminations": ["Fe, with AlSi3 at 0.73 Å beneath it as cut", "3 Fe, with Al3Si at 0.78 Å beneath it as cut"]}, "method": {"name": "r²SCAN on a slab", "program": "dft", "known_error": "In our r²SCAN tests on four faces of Fe and Ni, work functions were 0.25 to 1.0 eV too low, and Fe's mean surface energy matched measurement; other magnets' are untested."}, "notes": ["The slab was started in the crystal's magnetic order, and no other was tried at the face.", "The surface stress is rough: in our test on one face of a metal, it went from 0.8 to 1.9 N/m with the mesh and the thickness.", "The cut parts a slightly buckled plane of atoms, and a face that ends in the whole plane can have very different values.", "The cut breaks 26.1 Fe–Al (2.43 to 2.48 Å), 22.4 Fe–Fe (2.69 to 2.87 Å), 18.7 Fe–Si (2.33 to 2.38 Å), 11.2 Al–Si (2.78 Å) and 5.6 Al–Al (2.78 Å) bonds per nm², for the two new faces together.", "The slab's two sides differ, so its energy and stress are their means, and any pair of numbers is in the order of the terminations.", "The slab is bare and stoichiometric. A learned potential (PET-OMat) chose its cut and starting positions, from which r²SCAN relaxed it, with its middle held. A reconstruction may have been missed, and no other thickness was tried.", "The remaining notes are on the crystal's structure and ground state.", "r²SCAN puts the magnetic metals Cr, Fe and Co too low in energy beside many of their compounds, so one that has been made can seem unstable, most of all where that element is among its competing phases."], "caution": "The crystal's structure or ground state is in some doubt; see the notes after the results.", "values": {"mean_surface_energy_J_per_m2": 1.89, "work_function_eV": [4.51, 3.9], "mean_tensile_surface_stress_averaged_over_directions_N_per_m": 0.6, "outer_atoms_move_out_from_slab_middle_A": [{"Fe": -0.12}, {"Fe": -0.2}]}, "structure": {"cell": {"a": 5.561}, "sites": [["Fe", "8g", 0.2579, 0.2579, 0.2579], ["Al", "1a", 0, 0, 0], ["Al", "3d", 0.5, 0, 0], ["Si", "1b", 0.5, 0.5, 0.5], ["Si", "3c", 0, 0.5, 0.5]], "relaxed_in": "r²SCAN", "starting_structure": "a calculated one from the Open Quantum Materials Database", "slab": {"atoms": 64, "thickness_A": 12.8, "surface_cell": {"a": 7.86, "b": 7.86, "gamma": 60.0}}}, "ground_state": {"method": "r²SCAN", "program": "dft", "energy_above_hull_meV_per_atom": 29, "magnetic_order": "ferromagnetic", "kind_of_order_is_decided_in_this_method": false}, "notes_on_the_results": {"notes": ["The remaining notes are on the crystal's structure and ground state.", "The magnetic order is undecided, since the lowest states are too close to rank with confidence. DFT often gives a metal weak moments that the real one lacks, so this one's may not be real."]}, "run_times": {"this_property": ["The learned potential PET-OMat, first guess at the structure, which DFT may not use (16 atoms): 7 s on 4 vCPUs (Intel Xeon).", "The learned potential PET-OMat, screening and relaxations of candidate slabs, 4 runs: from 30 s (at most 96 atoms, 1 face) to 68 s (at most 96 atoms, 7 faces) on 16 vCPUs, summing to 3.0 min.", "r²SCAN relaxation in a fixed cell, 3 runs (spin-polarised, cell with vacuum): from 58 s (32 atoms, 49 k-points, 6 steps) to 4.3 min (64 atoms, 25 k-points, 8 steps) on 16 vCPUs (AMD EPYC), summing to 7.3 min.", "r²SCAN single point, 6 runs (spin-polarised): from 25 s (16 atoms, 1,200 k-points) to 2.4 min (48 atoms, 70 k-points, cell with vacuum) on 16 vCPUs (AMD EPYC), summing to 7.5 min.", "Together these used 4.7 vCPU-hours.", "These runs were for 3 cuts of its faces together."]}}